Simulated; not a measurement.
{"formula": "Ba2MnGaSe5", "space_group": "Cmc2_1", "property": "band gap", "method": {"name": "HSE06, without phonons or spin–orbit coupling", "program": "dft", "known_error": "In our tests on 44 magnetic insulators of 3d metals, HSE06 missed the measured gap, mostly an edge of absorption, by 0.7 eV on average, and was usually too wide."}, "notes": ["The least direct gap is taken within one spin.", "HSE06's band edges were sought on its k-mesh, at points where the ground state's bands lie at or near their edges, and where its own levels pointed to a narrower gap. So a place that symmetry doesn't fix is usually taken from those bands, and is only rough.", "HSE06 can hold up moments and open a false gap in a compound that is really a metal, as many with one d electron or a mixed valence are.", "Coordinates of k are in the reciprocal axes of the conventional cell.", "The remaining notes are on the crystal's structure and ground state.", "Without a U, r²SCAN+rVV10 can turn an insulating sulfide or selenide with moments into a metal, as r²SCAN did GaV₄S₈ in our tests, though most such metals had no gap in HSE06 either.", "r²SCAN+rVV10 can give a metal moments that are too large, or that the real one lacks, and can choose the wrong order."], "caution": "The crystal's structure or ground state is in some doubt; see the notes after the results.", "values": {"band_gap_eV": 0.18, "gap_type": "indirect, but nearly direct", "valence_top_at": "Γ", "conduction_bottom_at": "near k = (0.2, 0, 0)", "least_direct_gap_eV": 0.2, "least_direct_gap_at": "near k = (0, 0, 0.21)"}, "structure": {"cell": {"a": 4.119, "b": 18.338, "c": 13.066}, "sites": [["Ba", "4a", 0, 0.1206, 0], ["Ba", "4a", 0, 0.1367, 0.3749], ["Mn", "4a", 0, 0.2074, 0.6648], ["Ga", "4a", 0, 0.4349, 0.2564], ["Se", "4a", 0, 0.0612, 0.6487], ["Se", "4a", 0, 0.2926, 0.0419], ["Se", "4a", 0, 0.3097, 0.3126], ["Se", "4a", 0, 0.3419, 0.6836], ["Se", "4a", 0, 0.5036, 0.408]], "relaxed_in": "r²SCAN+rVV10", "starting_structure": "a calculated one from the Alexandria database"}, "ground_state": {"method": "r²SCAN+rVV10", "program": "dft", "energy_above_hull_meV_per_atom": 68, "band_gap_eV": 0.0, "magnetic_order": "ferromagnetic", "kind_of_order_is_decided_in_this_method": false}, "notes_on_the_results": {"notes": ["Both edges belong to the majority spin.", "The remaining notes are on the crystal's structure and ground state.", "The magnetic order is undecided, since the lowest states are too close to rank with confidence."]}, "run_times": {"this_property": ["HSE06 single point with band energies, 5 runs (18 atoms, 40 k-points, spin-polarised): from 99 s to 5.3 min (both of those: bands at 7 k-points) on 32 vCPUs, summing to 13 min.", "PBEsol+U single point, 2 runs (18 atoms, 10 k-points, spin-polarised): 16 to 20 s each on 4 vCPUs.", "PBEsol+U search for the lowest filling of the orbitals (18 atoms, 10 k-points, spin-polarised, light settings): 53 s on 4 vCPUs (Intel Xeon).", "Together these used 7.2 vCPU-hours."]}}